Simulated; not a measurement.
{"formula": "AgPb(BF4)F2", "space_group": "P1", "property": "Bader charges", "method": {"name": "r²SCAN+rVV10, with Bader's analysis of the density", "program": "our DFT code", "known_error": "In our tests on over 100 crystals, our DFT code's and VASP's mean charges of an element differed by 0.01 e in the median, and by about 0.3 e at most, in perchlorates, where our DFT code's match a calculation with all the electrons."}, "notes": ["Sites are numbered by element in the order of the structure's list, and are given only where an element's atoms differ by 0.05 e or more.", "A Bader charge is not an oxidation state: in a salt it's usually smaller, and in an alloy it also counts how the atoms share the space.", "Our own script averages the atoms' charges, and gives any maximum of the density on a bond between two like atoms of a non-metal or metalloid to those atoms.", "The values leave out spin–orbit coupling.", "The remaining notes are on the crystal's structure and ground state.", "r²SCAN+rVV10 puts Cu's and Ag's filled d levels too high, so such a compound's gap is typically 1 to 2 eV too narrow, and can close.", "With spin–orbit coupling a gap in r²SCAN+rVV10 is usually too narrow, so it needn't be nearer the real one than the gap without."], "structure": {"cell": {"a": 4.401, "b": 4.971, "c": 6.885, "alpha": 68.86, "beta": 72.73, "gamma": 89.51}, "sites": [["Ag", "1a", 0, 0, 0], ["Pb", "1a", 0.7179, 0.2703, 0.4635], ["B", "1a", 0.5657, 0.5317, 0.9497], ["F", "1a", 0.138, 0.173, 0.6233], ["F", "1a", 0.3457, 0.4394, 0.1617], ["F", "1a", 0.5199, 0.3491, 0.8452], ["F", "1a", 0.5281, 0.8172, 0.8305], ["F", "1a", 0.7761, 0.8706, 0.3595], ["F", "1a", 0.8749, 0.5197, -0.0319]], "relaxed_in": "r²SCAN+rVV10", "starting_structure": "a calculated one from the Alexandria database"}, "values": {"mean_charges_e": {"Ag": 0.79, "Pb": 1.65, "B": 2.52, "F": -0.83}, "charges_of_unlike_sites_e": {"F1": -0.76, "F2": -0.87, "F3": -0.86, "F4": -0.85, "F5": -0.76, "F6": -0.85}, "mean_basin_volumes_Å3": {"Ag": 19.6, "Pb": 21.5, "B": 1.0, "F": 14.3}}, "ground_state": {"method": "r²SCAN+rVV10", "program": "our DFT code", "energy_above_hull_meV_per_atom": 60, "magnetic_order": "none"}, "notes_on_the_results": {"notes": ["The basins leave out 4% of the cell, where the density is under 0.001 electrons per bohr³."]}, "run_times": {"this_property": ["Our DFT code, r²SCAN+rVV10 single point with Bader charges (9 atoms, 330 k-points): 16 s on 16 vCPUs (Intel Xeon)."]}}